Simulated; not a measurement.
{"formula": "Fe2B2O5", "space_group": "P-1", "property": "relaxed structure and ground state", "method": {"name": "PBE+U (U = 3.5 eV on Fe)", "program": "dft", "in_general": "The crystal is relaxed with density functional theory in a plane-wave PAW code, using PBE+U, with spin. That is PBE, a GGA functional, with Dudarev's U of 2.4 eV on V, 2.8 eV on Cr, 3.9 eV on Mn, 3.5 eV on Fe, 3.32 eV on Co, 6.2 eV on Ni, 4.38 eV on Mo and 6.2 eV on W. DFT starts from a learned potential's guess (PET-MAD or PET-OMat) where that lies near the starting structure, and from the starting structure too where the guess goes far. A few collinear magnetic orders are tried wherever a moment survives, and the relaxation keeps the starting symmetry unless such an order, or an order of the orbitals, lowers it. All this is at 0 K, for perfectly ordered crystals, without zero-point energy, spin–orbit coupling or long-range dispersion forces. Each U acts on the metal's d orbitals, made orthogonal to its neighbours' orbitals. The values are those that Wang et al. use (2021, Sci. Rep. 11, 15496), but we refitted V's, Cr's and Fe's to measured enthalpies, since theirs act on other orbitals and are too strong on these. With a U the d electrons can settle in several states. So where a magnetic ion's electrons have a choice of orbitals, or a magnet has little or no gap, the DFT code searches for the lowest state within the cell. Where its orbitals have less symmetry than the crystal, the atoms are free to follow.", "caveats": ["The reference energies of O₂, F₂, Cl₂ and each metal with a U, and most values of U, were fitted to measured formation enthalpies, which may have included this crystal's."]}, "caution": "Some of these results are doubtful; see the notes after them.", "values": {"volume_Å3_per_atom": 10.54, "density_g_per_cm3": 3.73, "formation_energy_eV_per_atom": -2.212, "band_gap_eV": 2.95, "least_direct_gap_eV": 3.11, "magnetic_order": "antiferromagnetic", "net_spin_moment_μB_per_formula_unit": 0.0, "largest_atomic_spin_moment_μB": 3.4}, "structure": {"cell": {"a": 3.333, "b": 6.182, "c": 9.511, "alpha": 104.19, "beta": 91.51, "gamma": 91.61}, "sites": [["Fe", "2i", 0.2381, 0.3634, 0.101], ["Fe", "2i", 0.2671, 0.7874, 0.6346], ["B", "2i", 0.3015, 0.319, 0.6456], ["B", "2i", 0.3413, 0.8756, 0.1686], ["O", "2i", 0.2239, 0.0872, 0.1783], ["O", "2i", 0.2387, 0.2708, 0.4995], ["O", "2i", 0.2548, 0.525, 0.7372], ["O", "2i", 0.2632, 0.6903, 0.0573], ["O", "2i", 0.4302, 0.1405, 0.7046]], "relaxed_in": "PBE+U (U = 3.5 eV on Fe)", "starting_structure": "a calculated one from the Materials Project", "before_relaxation": {"space_group": "P-1", "cell": {"a": 3.212, "b": 6.18, "c": 9.302, "alpha": 104.31, "beta": 90.26, "gamma": 91.57}, "sites": [["Fe", "2i", 0.241, 0.363, 0.1009], ["Fe", "2i", 0.2489, 0.7955, 0.6412], ["B", "2i", 0.3022, 0.3229, 0.6447], ["B", "2i", 0.3427, 0.8731, 0.1682], ["O", "2i", 0.2337, 0.0867, 0.178], ["O", "2i", 0.2376, 0.2768, 0.4969], ["O", "2i", 0.2536, 0.527, 0.7396], ["O", "2i", 0.2562, 0.6892, 0.0566], ["O", "2i", 0.4327, 0.1441, 0.703]]}}, "notes_on_the_results": {"notes": ["Relaxed Fe₂B₂O₅: space group P-1, 18 atoms in the primitive cell, 10.54 Å³ per atom, 3.73 g/cm³", "Neighbours: Fe1 and Fe2 have 6 O at 2.02 to 2.45 Å. B1 and B2 have 3 O at 1.36 to 1.44 Å. O1 has 1 B at 1.36 Å and 3 Fe (1 at 2.02, 1 at 2.39 and 1 at 2.45 Å). O2 has 1 B at 1.36 Å and 2 Fe at 2.06 and 2.09 Å. O3 and O4 have 1 B at 1.37 Å and 3 Fe at 2.09 to 2.28 Å. O5 has 2 B at 1.43 and 1.44 Å (135° apart) and 1 Fe at 2.17 Å. The shortest Fe–B distance is 2.71 Å and Fe–Fe 3.26 Å.", "Formation energy: −2.212 eV per atom, from Fe's fitted energy, α-rhombohedral B (space group R-3m) and O₂'s fitted energy.", "Magnetism: antiferromagnetic, with no net moment. Spins are parallel out to 3.36 Å, and opposed in all of the Fe2–Fe2 pairs at 4.16 Å and in all at 4.20 Å. The spins form alternating (011) layers, 4.5 Å apart. The moments within atomic spheres, whose radii are about 0.4 of each atom's shortest bond and so grow with it, are Fe1 ±3.39, Fe2 ±3.40, O1 ±0.05, O2 ±0.04, O3 ±0.05, O4 ±0.05 μB.", "This is the lowest state found from 35 collinear starts. On the structure relaxed from parallel spins, rougher runs with fewer k-points give the states these energies in meV per Fe, by the share of pairs that are opposed: this order (none of Fe1–Fe1 at 3.26 Å, none of Fe1–Fe2 at 3.31 Å, all of Fe2–Fe2 at 4.16 Å and none at 4.38 Å), −4.9; all of Fe1–Fe1 at 3.26 Å, none of Fe1–Fe2 at 3.31 Å, all of Fe2–Fe2 at 4.16 Å and none at 4.38 Å, −4.4; all of Fe1–Fe1 at 3.26 Å, none of Fe1–Fe2 at 3.31 Å, all of Fe2–Fe2 at 4.16 Å and all at 4.38 Å, −3.9; parallel, 0. With the full k-points, and relaxed only where that promised a gain, this state lies 4.9 meV per Fe below parallel spins. Relaxing this order promised next to no gain, so its structure is the one to which the parallel start relaxed. The list leaves out further states, from −3.0 up.", "Occupations of the d shells' natural orbitals, out of 1 for each spin, with U = 3.5 eV on Fe: Fe1, majority 1.00 × 4, 0.99 and minority 0.99, 0.12, 0.08, 0.03 × 2; Fe2, majority 1.00 × 4, 0.99 and minority 0.99, 0.10, 0.08, 0.04, 0.03.", "These electrons may settle in several states, and this is the lowest that a search found in this cell.", "Band gap (PBE+U): 2.95 eV, indirect. The least direct gap is 3.11 eV. That is in the zone of the magnetic cell, which is twice as large as the crystal's primitive cell and folds its bands."]}, "run_times": {"this_calculation": ["The learned potential PET-OMat, first guess at the structure, which DFT may not use (18 atoms): 10 s on 4 vCPUs (AMD EPYC).", "PBE+U single point, 18 runs: from 11 s (36 atoms, 16 k-points, spin-polarised, light settings) to 33 s (18 atoms, 36 k-points, spin-polarised, light settings) on 4 vCPUs (AMD EPYC), summing to 6.3 min.", "PBE+U single point, 32 runs (spin-polarised): from 6 s (36 atoms, 18 k-points, light settings) to 26 s (18 atoms, 240 k-points) on 16 vCPUs, summing to 4.8 min.", "PBE+U search for the lowest filling of the orbitals, 2 runs (spin-polarised, light settings): 24 s (36 atoms, 12 k-points) and 61 s (18 atoms, 20 k-points) on 4 vCPUs (AMD EPYC).", "PBE+U relaxation (18 atoms, 48 k-points, spin-polarised, 9 steps): 25 s on 16 vCPUs (AMD EPYC).", "PBE+U single point with band energies, 2 runs (36 atoms, 120 k-points, spin-polarised): 28 s (bands at 39 k-points) and 43 s (bands at 84 k-points) on 16 vCPUs (AMD EPYC).", "Together these used 2.2 vCPU-hours."]}}